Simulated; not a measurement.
{"formula": "ZrI2", "space_group": "P2_1/m", "property": "point defect", "of": {"defect": "Se on I's site", "site": ["I", "2e", 0.9494, 0.25, 0.6466]}, "method": {"name": "HSE06 supercell at one k-point, with the atoms held where r²SCAN+rVV10 left them after a search in PBEsol, and corrected for its size", "program": "VASP 6.6.1, with our DFT code for the band gap and the permittivities, and pydefect 0.10.1 for the correction"}, "notes": ["VASP then ran HSE06 on three of the defect's structures and on the perfect cell, with the atoms held. Those are the states that were stable in r²SCAN or might become so, and the hybrid hasn't tested any other charge. The valence-band top is the perfect cell's highest level, moved by r²SCAN's step from its k-point to the true top, and the gap of 0.7 eV is HSE06's by our DFT code. These values leave out spin–orbit coupling, which hardly changes the ground state's gap.", "Only the nearest neighbours are listed, so longer bonds may be left out."], "caution": "Some of these results are doubtful; see the notes after them.", "structure": {"cell": {"a": 6.863, "b": 3.75, "c": 15.07, "beta": 95.69}, "sites": [["Zr", "2e", 0.1866, 0.25, 0.497], ["Zr", "2e", 0.6877, 0.25, 0.0034], ["I", "2e", 0.1032, 0.25, 0.1092], ["I", "2e", 0.3877, 0.25, 0.8533], ["I", "2e", 0.5547, 0.25, 0.3908], ["I", "2e", 0.9494, 0.25, 0.6466]], "relaxed_in": "r²SCAN+rVV10", "starting_structure": "a measured one from the Crystallography Open Database"}, "values": {"host_band_gap_eV": 0.65, "stable_charges": [0, -1], "transition_levels": [{"charges": "0/-1", "above_valence_band_eV": 0.63, "below_conduction_band_eV": 0.02}]}, "ground_state": {"method": "r²SCAN+rVV10", "program": "our DFT code", "energy_above_hull_meV_per_atom": 0, "magnetic_order": "none"}, "notes_on_the_results": {"notes": ["Charges from +1 to −1 were calculated, in a supercell of 48 atoms whose images lie 10.2 Å apart. There, at one mean-value k-point, away from Γ, VASP relaxed ten defect structures with PBEsol, and then, with r²SCAN+rVV10, the best at each charge that the defect held. A relaxation stops, often at its first step in the second functional, once it is predicted to gain under 4 meV more in the first or 8 meV in the second, and that gain is counted. One that runs out of steps may have up to 50 meV left. The size correction (after Kumagai and Oba) uses a static permittivity taken as 5 to 25 by axis. In our DFT code's perturbation theory with r²SCAN a polar vibration is too near zero in frequency to fix the permittivity, and that vibration is taken as real and very soft. That functional gives this crystal a direct gap of only 0.40 eV, so the permittivity is a rough one, from a coarse k-mesh that avoids the points of high symmetry. Of three sites it is on the one that is lowest at a charge of −1, by 0.04 and 0.26 eV in PBEsol. Its other charges were started only there, and on another site its levels may differ. Of the four sites that I has, only three were calculated.", "As the Fermi level rises through the gap, the defect's charge goes from 0 to −1. (0/−1) lies 0.63 eV above the valence-band top and 0.02 eV below the conduction-band bottom. No positive state was found to be stable in the gap (though the crossing (+1/0) lies only 0.09 eV inside the valence band).", "Counting from the valence-band top, the study from r²SCAN+rVV10's energies, in the same gap, has (0/−1) at 0.58 eV.", "At a charge of −1, it has 3 Zr at 2.68 Å, where I had 3 Zr at 2.91 to 2.94 Å, and lies 0.3 Å off the site. At a charge of 0, with one unpaired electron and 40% of the atoms' spin on one Zr, it has 3 Zr at 2.66 Å, where I had 3 Zr at 2.91 to 2.94 Å, and lies 0.4 Å off the site.", "The level (0/−1) lies so near the conduction-band bottom that the charge −1 may not be stable.", "The remaining notes are on the crystal's structure and ground state.", "In r²SCAN+rVV10, a gap as narrow as this crystal's is often half the real one, or less."], "on_the_method": {"known_error": "Only two deep acceptors' levels were checked, which were 0.06 and 0.13 eV deeper than measured."}}, "run_times": {"this_property": ["Our DFT code, r²SCAN single point, 2 runs (12 atoms): 16 s (24 k-points) and 30 s (100 k-points) on 4 vCPUs (AMD EPYC).", "Our DFT code, r²SCAN single point with band energies (12 atoms, 60 k-points, bands at 126 k-points): 21 s on 16 vCPUs (AMD EPYC).", "Our DFT code, r²SCAN single point with band energies, 2 runs (12 atoms, 60 k-points): 29 s (bands at 24 k-points) and 29 s (bands at 15 k-points) on 4 vCPUs (AMD EPYC).", "Our DFT code, HSE06 single point with band energies, 3 runs (12 atoms, 40 k-points): from 3.2 min (bands at 9 k-points) to 3.4 min (bands at 8 k-points) on 32 vCPUs (AMD EPYC), summing to 9.8 min.", "Our DFT code, r²SCAN single point with band energies (12 atoms, 70 k-points, bands at 4 k-points): 17 s on 4 vCPUs (AMD EPYC).", "Our DFT code, r²SCAN DFPT permittivity and Born charges with their ground state (12 atoms, 24 k-points): 4.2 min on 16 vCPUs (AMD EPYC).", "Our DFT code, r²SCAN DFPT Γ-point phonons with their ground state (12 atoms, 24 k-points): 13 min on 16 vCPUs (AMD EPYC).", "pydefect, finite-size charge corrections, 12 runs: 2 to 4 s each on 4 vCPUs, summing to 31 s.", "Its runs, timed or not, include those on the perfect crystal, and the semilocal search for the defect's structures."]}}